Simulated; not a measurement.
{"formula": "ZrNiIrSn", "space_group": "F-43m", "property": "plasma frequency and Fermi velocity", "method": {"name": "r²SCAN", "program": "The DFT code and BoltzTraP2 26.3.1", "known_error": "In our tests on 28 metals, its plasma frequencies missed the measured ones by 13% in the median and were mostly too high, most of all in the magnets Fe and FeSn, at 1.7 and 2.6 times the measured."}, "notes": ["BoltzTraP2 interpolated the bands from 256 irreducible k-points. The sums over the Fermi surface are at 300 K, without spin–orbit coupling. The plasma frequency is Drude's, unscreened. All electrons are taken to have one mean free path λ, which isn't calculated. Correlations that make electrons heavier are left out."], "structure": {"cell": {"a": 6.422}, "sites": [["Zr", "4a", 0, 0, 0], ["Ni", "4c", 0.25, 0.25, 0.25], ["Ir", "4d", 0.75, 0.75, 0.75], ["Sn", "4b", 0.5, 0.5, 0.5]], "relaxed_in": "r²SCAN", "starting_structure": "a calculated one from the Alexandria database"}, "values": {"plasma_frequency_eV": 3.88, "rms_fermi_velocity_1e5_m_per_s": 3.65, "resistivity_times_mean_free_path_1e-16_ohm_m2": 12.3}, "ground_state": {"method": "r²SCAN", "program": "dft", "energy_above_hull_meV_per_atom": 135, "magnetic_order": "none"}, "notes_on_the_results": {"notes": ["On their own k-mesh, these sums have 0.71 states per eV and atom at the Fermi level."]}, "run_times": {"this_property": ["r²SCAN single point with band energies, 5 runs (4 atoms, 9×9×9 k-mesh): from 14 s (bands at 47 k-points) to 32 s (bands at 320 k-points) on 4 vCPUs (Intel Xeon), summing to 1.7 min.", "BoltzTraP2, band interpolation and Boltzmann transport, 3 runs (4 atoms, 3 bands): from 3 s (47 irreducible k-points) to 4 s (256 irreducible k-points) on 4 vCPUs (Intel Xeon), summing to 10 s.", "Together these used 7.6 vCPU-minutes."]}}